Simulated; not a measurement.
{"formula": "ZrNb3Ga2C2", "space_group": "P3m1", "property": "vacancy", "of": {"defect": "C vacancy", "site": ["C", "1c", "2/3", "1/3", 0.4127], "charge": 0}, "method": {"name": "r²SCAN supercell, relaxed in a fixed cell", "program": "dft", "known_error": "In 25 pure metals the vacancy's energy was 0.3 eV from the measured one on average and up to 1.1 eV off; no alloy or metallic compound was checked, and of magnetic compounds only two oxides, whose O vacancies were 0.3 and 0.9 eV too high."}, "notes": ["It is in a supercell of 72 atoms that repeats every 9.5 Å.", "In the compound the chemical potential of C is at most its element's, and wherever it is lower, the vacancy costs less by as much.", "An element's sites are numbered in the order in which the structure lists them."], "structure": {"cell": {"a": 3.178, "c": 13.716}, "sites": [["Zr", "1a", 0, 0, 0], ["Nb", "1a", 0, 0, 0.3253], ["Nb", "1b", "1/3", "2/3", 0.5009], ["Nb", "1b", "1/3", "2/3", 0.8147], ["Ga", "1a", 0, 0, 0.6574], ["Ga", "1b", "1/3", "2/3", 0.1676], ["C", "1c", "2/3", "1/3", 0.4127], ["C", "1c", "2/3", "1/3", 0.9027]], "relaxed_in": "r²SCAN", "starting_structure": "a calculated one from the Open Quantum Materials Database"}, "values": {"formation_energy_with_its_atom_put_in_its_element_eV": 2.6, "the_same_with_no_atom_moved_eV": 2.68, "element_as": "graphite (space group P6_3/mmc)", "change_of_net_moment_muB": 0.0}, "ground_state": {"method": "r²SCAN", "program": "dft", "energy_above_hull_meV_per_atom": 26, "magnetic_order": "none"}, "notes_on_the_results": {"notes": ["Of the sites that DFT relaxed, the cheapest is C1.", "Relaxing moves the nearest atoms: 6 Nb by 0.01 Å inwards on average.", "A learned potential (PET-OMat) gave DFT its first guesses, and found no other low minimum by pushing the atoms around this vacancy. Also relaxed: C2, 0.41 eV higher (its largest move is Ga's 0.05 Å). That comparison is only on the relaxation's coarser k-points."]}, "run_times": {"this_property": ["The learned potential PET-OMat, relaxations of a supercell with a vacancy (71 atoms, 2 defect positions): 26 s on 16 vCPUs (Intel Xeon).", "r²SCAN relaxation in a fixed cell, 4 runs (18 k-points): from 21 s (71 atoms, 4 steps) to 2.2 min (71 atoms, spin-polarised, 4 steps) on 16 vCPUs, summing to 4.0 min.", "r²SCAN single point, 8 runs: from 17 s (71 atoms, 18 k-points) to 4.2 min (71 atoms, 144 k-points) on 16 vCPUs, summing to 13 min.", "r²SCAN single point (8 atoms, 162 k-points): 9 s on 4 vCPUs (Intel Xeon).", "Together these used 4.7 vCPU-hours.", "Its runs, timed or not, include those on the perfect crystal, but not any shared ones behind its element's energy."]}}